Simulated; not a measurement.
{"formula": "EuOs2P2", "space_group": "I4/mmm", "property": "Mössbauer parameters", "of": {"nucleus": "189Os"}, "method": {"name": "r²SCAN", "program": "dft", "known_error": "These runs use the DFT code's usual PAW data, as the ground state did."}, "notes": ["The parameters are for atoms at rest. Velocities are for the γ ray of 36.2 keV. The coupling is eQVzz, for the ground level's tabulated quadrupole moment Q of +860 mb (Stone, IAEA, INDC(NDS)-0833, 2021).", "The hyperfine field rests on the calculated magnetic order, leaves out its orbital and dipolar parts, which can be as large, and isn't given as a value. It has hardly been tested at this nucleus, and may be several times off.", "The isomer shift is against a source of ¹⁸⁹Ir, from the density at the nucleus by a straight line that is fitted to the measured shifts of 5 sites. So few sites, none of them in an alloy, make the known error itself unsure, and three of them are complex ions, which we calculated in salts of our own choice. We haven't compared this nucleus's calculated couplings with measured ones.", "Spin–orbit coupling is left out, which can move the gradients at and beside Eu and Os. In our tests it moved some heavy elements' by next to nothing, and Bi's in Bi₂Se₃ by over half.", "The gradients are those of the magnetic state, whose order, uneven filling of the orbitals or slight distortion can give a site a gradient or an asymmetry that the structure's symmetry forbids.", "The remaining notes are on the crystal's structure and ground state.", "A real form can lie above another if it is made at high pressure or temperature. DFT can also misrank two forms, as r²SCAN puts rutile above anatase, and hcp Co above bcc.", "r²SCAN puts Eu's filled 4f levels too high, which narrows the gap of a compound of divalent Eu or closes it, and its volume can be 5% too small.", "r²SCAN can choose the wrong magnetic order in a metal."], "caution": "The crystal's structure or ground state is in some doubt; see the notes after the results.", "structure": {"cell": {"a": 4.055, "c": 10.739}, "sites": [["Eu", "2a", 0, 0, 0], ["Os", "4d", 0, 0.5, 0.25], ["P", "4e", 0, 0, 0.3562]], "relaxed_in": "r²SCAN", "starting_structure": "a calculated one from the Materials Project"}, "values": {"sites": {"Os": {"isomer_shift_mm_per_s": 0.71, "quadrupole_coupling_mm_per_s": 13.72, "Vzz_1e21_V_per_m2": 19.3, "asymmetry": 0, "Vzz_axis": "along c", "contact_hyperfine_field_T": null}}}, "ground_state": {"method": "r²SCAN", "program": "dft", "energy_above_hull_meV_per_atom": 8, "magnetic_order": "ferromagnetic"}, "notes_on_the_results": {"notes": ["At Os the calculation gives a contact hyperfine field of −15.0 T, counted as positive along the crystal's net spin moment.", "By Löwdin's projections in the DFT code, Os's d orbitals hold 7.26 electrons, and dxy + dx²−y² − (dxz + dyz)/2 − dz² is −0.22, with z along the axis of Vzz. These counts move charge from anions to cations, so they compare only between sites with like neighbours, and to about 0.03 electron. A positive imbalance makes Vzz more positive, but uneven p orbitals, which aren't counted, often outweigh it.", "The remaining notes are on the crystal's structure and ground state.", "The crystal lies 8 meV per atom above another structure of this formula, one from our own calculations in space group Fddd."]}, "run_times": {"this_property": ["r²SCAN single point with electric field gradients (5 atoms, 4,608 k-points, spin-polarised): 1.9 min on 4 vCPUs (Intel Xeon).", "r²SCAN single point with electric field gradients on a coarser k-mesh as a check (5 atoms, 2,048 k-points, spin-polarised): 1.8 min on 4 vCPUs (Intel Xeon).", "r²SCAN single point (5 atoms, 972 k-points, spin-polarised): 43 s on 4 vCPUs (AMD EPYC).", "Together these used 18 vCPU-minutes."]}}